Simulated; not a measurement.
{"formula": "C14H13N3O7Zn", "space_group": "P-1", "property": "relaxed structure and formation energy", "method": {"name": "r²SCAN+rVV10", "program": "dft", "known_error": "On molecular and organic crystals with hydrogen in our tests, none with a Hubbard U, it put 14 formation energies 0.1 eV per atom below their measured enthalpies, and made volumes 5% too small, on average. Its competing phases and elements may have used any of our builds. Put on one zero, their energies agreed within 0.13 meV per atom in nine of ten, but about one magnetic run in fifty ended in another state."}, "notes": ["The hull is built from a list of measured and predicted phases of these elements, in the same method. Most of those were relaxed by a learned potential and then loosely by DFT, which in a few left the potential's cell as it was.", "The formation energy leaves out zero-point energy, which matters with so much hydrogen.", "The cohesive energy is relative to free atoms, and not to free molecules.", "An organic compound can lie far above the hull and still keep, since its bonds change only over high barriers.", "The groups are judged by their atoms' distances, and leave out bonds to metals.", "A label such as N1 counts that element's sites, in the structure's order.", "The formation energy is relative to N₂ molecules, H₂ molecules, hcp Zn, graphite and O₂ molecules.", "Our list of phases has no other structure of this formula, so none was compared.", "In a crystal of molecules, the gap in r²SCAN+rVV10 was typically 35 to 45% narrower than by G₀W₀ in our tests."], "values": {"formation_energy_eV_per_atom": -0.343, "energy_above_hull_meV_per_atom": 296, "cohesive_energy_eV_per_atom": 4.93, "band_gap_eV": 2.73, "gap_is_direct": false, "least_direct_gap_eV": 2.82, "density_g_per_cm3": 1.82, "volume_Å3_per_atom": 9.6, "magnetic_order": "none", "covalent_groups_of_non_metals_per_formula_unit": {"C14H11N2O3": 1, "NO3": 1, "H2O": 1}, "dimensions_of_bonding": 0, "is_polar": false, "nearest_neighbours_Å": {"H–O": 0.97, "H–C": 1.08, "N–O": 1.23, "C–O": 1.24, "N–C": 1.28, "C–C": 1.38, "N–Zn": 2.04}, "neighbours": {"N1": "2 C at 1.28 and 1.45 Å (117° apart) and 1 Zn at 2.04 Å", "N2": "2 C at 1.34 Å (119° apart) and 1 Zn at 2.09 Å", "N3": "3 O (1 at 1.23, 1 at 1.26 and 1 at 1.28 Å)", "H1, H2, H3, H4, H5, H6, H7, H8, H9 and H10": "1 C at 1.08 to 1.10 Å", "H11": "1 O at 1.04 Å, facing 1 O at 1.46 Å (O–H···O 157°)", "H12": "1 O at 0.98 Å, facing 1 O at 1.74 Å (O–H···O 176°)", "H13": "1 O at 0.97 Å, facing 1 O at 1.82 Å (O–H···O 166°)", "Zn": "2 N at 2.04 and 2.09 Å and 4 O at 2.05 to 2.28 Å [1 more N at 2.61 Å]", "C1": "1 N at 1.34 Å and 2 C at 1.39 and 1.50 Å", "C2 and C11": "3 C at 1.39 to 1.46 Å", "C3, C4, C5, C6, C10 and C12": "1 H at 1.08 Å and 2 C at 1.38 to 1.40 Å (C–C–C 119 to 122°)", "C7 and C13": "1 H at 1.09 Å, 1 N at 1.28 to 1.34 Å and 1 C at 1.38 to 1.44 Å (N–C–C 122 to 126°)", "C8": "2 H at 1.10 Å (106° apart), 1 N at 1.45 Å and 1 C at 1.50 Å (N–C–C 111°)", "C9": "1 O at 1.30 Å and 2 C at 1.43 Å", "C14": "2 O at 1.24 and 1.31 Å (120° apart) and 1 C at 1.46 Å", "O1 and O6": "1 N at 1.26 to 1.28 Å and 1 Zn at 2.16 to 2.28 Å (N–O–Zn 90 to 95°)", "O2": "1 C at 1.30 Å and 1 Zn at 2.05 Å (C–O–Zn 130°)", "O3": "1 N at 1.23 Å", "O4": "1 C at 1.24 Å", "O5": "2 H at 0.97 and 0.98 Å (107° apart) and 1 Zn at 2.08 Å", "O7": "1 H at 1.04 Å and 1 C at 1.31 Å"}, "lowest_mixture_of_other_formulas": [{"formula": "(NH4)2CO3·H2O", "space_group": "Pnma", "share_of_atoms": 0.447, "formation_energy_eV_per_atom": -0.855, "structure_is_from": "OQMD"}, {"formula": "C", "share_of_atoms": 0.316}, {"formula": "NH4CH2O2N", "space_group": "Ibam", "share_of_atoms": 0.145, "formation_energy_eV_per_atom": -0.731, "structure_is_from": "the Materials Project"}, {"formula": "ZnCO3", "space_group": "R-3c", "share_of_atoms": 0.066, "formation_energy_eV_per_atom": -1.623, "structure_is_from": "the Materials Project"}, {"formula": "ZnO", "space_group": "P6_3mc", "share_of_atoms": 0.026, "formation_energy_eV_per_atom": -1.665, "structure_is_from": "the Materials Project"}], "energy_above_that_mixture_meV_per_atom": 296}, "structure": {"cell": {"a": 8.052, "b": 8.383, "c": 11.431, "alpha": 98.52, "beta": 93.7, "gamma": 105.79}, "sites": [["N", "2i", 0.0199, 0.3152, 0.2498], ["N", "2i", 0.1691, 0.9524, 0.6708], ["N", "2i", 0.338, 0.6392, 0.5204], ["H", "2i", 0.0007, 0.6909, 0.4201], ["H", "2i", 0.1129, 0.105, 0.989], ["H", "2i", 0.2018, 0.902, 0.0263], ["H", "2i", 0.2025, 0.9424, 0.358], ["H", "2i", 0.2071, 0.2831, 0.3727], ["H", "2i", 0.1995, 0.1728, 0.2288], ["H", "2i", 0.2454, 0.4631, 0.2032], ["H", "2i", 0.2894, 0.6854, 0.1184], ["H", "2i", 0.315, 0.3232, 0.581], ["H", "2i", 0.4129, 0.0883, 0.6394], ["H", "2i", 0.4131, 0.4992, 0.8348], ["H", "2i", 0.4283, 1.0104, 0.8854], ["H", "2i", 0.4722, 0.8463, 0.9118], ["Zn", "2i", 0.236, 0.7462, 0.7219], ["C", "2i", -0.0006, 0.0565, 0.3283], ["C", "2i", 0.0356, 0.5601, 0.1565], ["C", "2i", 0.0464, 0.2085, 0.606], ["C", "2i", 0.0651, 0.9299, 0.3602], ["C", "2i", 0.0678, 0.1965, 0.9482], ["C", "2i", 0.1056, 0.8075, 0.0603], ["C", "2i", 0.1058, 0.4411, 0.2058], ["C", "2i", 0.1176, 0.2107, 0.2944], ["C", "2i", 0.1432, 0.4442, 0.8505], ["C", "2i", 0.1548, 0.6858, 0.1121], ["C", "2i", 0.1916, 0.3186, 0.9052], ["C", "2i", 0.2218, 0.2176, 0.6058], ["C", "2i", 0.2778, 0.0873, 0.6386], ["C", "2i", 0.3719, 0.3122, 0.9135], ["O", "2i", 0.1818, 0.5793, 0.5386], ["O", "2i", 0.2608, 0.5549, 0.8086], ["O", "2i", 0.3919, 0.5979, 0.426], ["O", "2i", 0.4203, 0.2047, 0.9593], ["O", "2i", 0.4351, 0.8995, 0.8486], ["O", "2i", 0.4367, 0.7457, 0.6055], ["O", "2i", 0.4836, 0.426, 0.8682]], "relaxed_in": "r²SCAN+rVV10", "before_relaxation": {"source": "a measured one from the Crystallography Open Database", "space_group": "P-1", "cell": {"a": 8.125, "b": 8.498, "c": 12.051, "alpha": 96.23, "beta": 97.22, "gamma": 106.69}, "sites": [["N", "2i", 0.0245, 0.324, 0.2549], ["N", "2i", 0.1625, 0.9473, 0.6739], ["N", "2i", 0.3489, 0.6701, 0.5362], ["H", "2i", 0.0053, 0.7117, 0.4028], ["H", "2i", 0.1089, 0.1159, 0.9745], ["H", "2i", 0.1801, 0.8836, 0.0354], ["H", "2i", 0.181, 0.9493, 0.3645], ["H", "2i", 0.1883, 0.2863, 0.3683], ["H", "2i", 0.193, 0.1998, 0.2504], ["H", "2i", 0.2196, 0.465, 0.2053], ["H", "2i", 0.2639, 0.6844, 0.1177], ["H", "2i", 0.2974, 0.2991, 0.5961], ["H", "2i", 0.3907, 0.0951, 0.6506], ["H", "2i", 0.4034, 0.4914, 0.8398], ["H", "2i", 0.4186, 0.976, 0.8872], ["H", "2i", 0.4642, 0.8557, 0.9022], ["Zn", "2i", 0.2331, 0.7437, 0.7267], ["C", "2i", 0.0062, 0.0644, 0.3307], ["C", "2i", 0.0347, 0.5625, 0.1575], ["C", "2i", 0.0397, 0.2015, 0.61], ["C", "2i", 0.0723, 0.9397, 0.3628], ["C", "2i", 0.0732, 0.1984, 0.9465], ["C", "2i", 0.0977, 0.8042, 0.0617], ["C", "2i", 0.1067, 0.446, 0.2097], ["C", "2i", 0.1251, 0.2231, 0.3035], ["C", "2i", 0.1425, 0.4412, 0.8506], ["C", "2i", 0.1496, 0.6858, 0.1133], ["C", "2i", 0.1938, 0.3184, 0.9039], ["C", "2i", 0.2127, 0.2143, 0.6153], ["C", "2i", 0.2705, 0.0861, 0.6472], ["C", "2i", 0.3745, 0.3119, 0.9117], ["O", "2i", 0.1989, 0.6009, 0.5512], ["O", "2i", 0.2595, 0.5529, 0.81], ["O", "2i", 0.3942, 0.6397, 0.4469], ["O", "2i", 0.423, 0.204, 0.9541], ["O", "2i", 0.4231, 0.8951, 0.8549], ["O", "2i", 0.4425, 0.766, 0.6223], ["O", "2i", 0.4831, 0.4269, 0.8696]]}}, "measured": ["The calculation began from the structure of COD 4319162 (Inorganic Chemistry, 2001, doi:10.1021/ic000600z)."], "notes_on_the_results": {"notes": ["DFT reaches this structure both by itself and after a learned potential has taken the relaxation's first steps. No distortion of lower symmetry was looked for, except any that an order of spins or orbitals brings, so the crystal may be unstable against one.", "Its volume ends 7% smaller than in the measured structure from which it began. The calculation leaves out thermal and zero-point expansion.", "Through its 3 O, N3 shares an edge with 1 Zn. Through its 4 O, Zn shares an edge with 1 N. That count leaves out C.", "The strongest bonds, judged by their lengths, form separate ZnC₁₄O₇N₃H₁₃ groups, and the shortest contact between those is H–O at 1.74 Å. Between atoms other than H it is O–O at 2.72 Å.", "No moments survive from a start with parallel spins.", "The band gap is indirect, from the zone-boundary point k = (0, 0.5, 0) to the zone-boundary point k = (0.5, 0, −0.5). The least direct gap lies at a point near k = (−0.42, 0.26, 0.02). Here k is in the reciprocal axes of the conventional cell."]}, "run_times": {"relaxation_and_ground_state": ["The learned potential PET-MAD, first guess at the structure, which DFT may not use (76 atoms): 73 s on 4 vCPUs (AMD EPYC).", "r²SCAN+rVV10 single point, 2 runs (76 atoms, 18 k-points, spin-polarised): 19 to 20 s each on 16 vCPUs (Intel Xeon).", "r²SCAN+rVV10 relaxation, 5 runs (76 atoms): from 9 s (12 k-points, 2 steps) to 46 s (18 k-points, 17 steps) on 16 vCPUs (Intel Xeon), summing to 2.0 min.", "r²SCAN+rVV10 single point with band energies, 3 runs (76 atoms, 18 k-points): from 24 s (bands at 45 k-points) to 47 s (bands at 59 k-points) on 16 vCPUs (Intel Xeon), summing to 1.7 min.", "Together these used 74 vCPU-minutes."]}}